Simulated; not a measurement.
{"formula": "Ba2SrCu2", "space_group": "P4/mbm", "property": "electric field gradients and quadrupole couplings", "method": {"name": "r²SCAN", "program": "dft", "known_error": "In our tests on 74 crystals, 83 quadrupole couplings of various elements lay typically 10% from the measured ones, and within 25% four times in five, though small ones can be far off."}, "notes": ["The gradients are for atoms at rest. Vzz is the tensor's principal value of largest size. A coupling is the size of eQVzz/h, for the isotope's tabulated quadrupole moment Q (Stone, IAEA, INDC(NDS)-0833, 2021)."], "caution": "Some of these results are doubtful; see the notes after them.", "structure": {"cell": {"a": 8.604, "c": 4.792}, "sites": [["Ba", "4g", 0.1683, 0.6683, 0], ["Sr", "2b", 0, 0, 0.5], ["Cu", "4h", 0.3978, 0.8978, 0.5]], "relaxed_in": "r²SCAN", "starting_structure": "a calculated one from the Alexandria database"}, "values": {"sites": {"Ba": {"Vzz_1e21_V_per_m2": 5.18, "asymmetry": 0.79, "isotope": "137Ba", "quadrupole_coupling_size_MHz": 29.5, "highest_NQR_line_MHz": 16.2}, "Sr": {"Vzz_1e21_V_per_m2": 0.88, "asymmetry": 0.0, "isotope": "87Sr", "quadrupole_coupling_size_MHz": 6.47, "highest_NQR_line_MHz": 1.08}, "Cu": {"Vzz_1e21_V_per_m2": -2.48, "asymmetry": 0.97, "isotope": "63Cu", "quadrupole_coupling_size_MHz": 13.2, "highest_NQR_line_MHz": 7.57}}}, "ground_state": {"method": "r²SCAN", "program": "dft", "energy_above_hull_meV_per_atom": 96, "magnetic_order": "none"}, "notes_on_the_results": {"notes": ["By Löwdin's projections, Cu's d orbitals hold 9.80 electrons, and dxy + dx²−y² − (dxz + dyz)/2 − dz² is 0.00, with z along the axis of Vzz. These counts move charge from anions to cations, so they compare only between sites with like neighbours, and to about 0.03 electron. A positive imbalance makes Vzz more positive, but uneven p orbitals, which aren't counted, often outweigh it.", "At Ba and Sr, a coarser mesh of k-points may change the gradient by up to a quarter, or by 0.04 × 10²¹ V/m² where it is small.", "Where the asymmetry is near 1, Vzz's sign and axis say little."]}, "run_times": {"this_property": ["r²SCAN single point with electric field gradients, 2 runs (10 atoms): 16 s (576 k-points) and 24 s (1,078 k-points) on 16 vCPUs (AMD EPYC).", "r²SCAN single point (10 atoms, 224 k-points): 34 s on 4 vCPUs (AMD EPYC).", "Together these used 13 vCPU-minutes."]}}